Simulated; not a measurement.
{"title": "Diffusion of Hf through OsAl, by Al vacancies", "series": ["Guests in OsAl, on the Al site", "Hf in intermetallic compounds, on a host atom's site"], "method": "Plane-wave PAW DFT in our DFT code, in a neutral periodic cell of the ideal crystal, of fixed size, at 0 K, with no zero-point energy or spin–orbit coupling. The learned potentials PET-MAD-S 1.6 and PET-OMat-S 1.0 proposed starting structures, and give none of the values. r²SCAN relaxed them with quicker settings: a 2×2×2 k-mesh, a smearing of 0.2 eV, coarser grids, larger cores for a host's late metals, and plane waves that fade out around 390 eV. r²SCAN's energies are single points at those structures, on a 5×5×5 mesh (interpolated from a coarser one) with that cutoff at 570 eV and a search for lower electronic and magnetic states, and are extrapolated from a smearing of 0.1 eV to none. PBEsol, RPBE and optB86b-vdW gave single points on the coarse mesh, with spin only where r²SCAN has moments and with those structures stretched to each one's own lattice, and take r²SCAN's correction for the mesh.", "search": "As the barrier was high, each potential led a search of its own. In the one that is kept, the potential found 11 forms and tried 55 paths between them. Over both, r²SCAN made 33 relaxations, screened the saddles that could matter by single points, and made 10 climbing-image elastic bands, from bent starts. No saddle's vibrations were calculated. The search allows one vacancy, within 5.4 Å of the guest, and at most one host atom on a wrong site, so it leaves out clusters of vacancies. This is diffusion through the perfect lattice, while in a real film grain boundaries are often much faster.", "definitions": "The migration barrier is the highest saddle of the lowest path found on which the guest can travel without end, over the defect's lowest form. The pair has to travel as a whole, so the vacancy must also get round the guest, or leave it and come back. A binding energy is positive where the two attract. The activation energies are the highest saddle over the lone guest on its site, with and without the cost of making the vacancy, and hold at low temperature while few guests are paired. But where a vacancy costs less than the binding energy, most guests on these sites are paired in equilibrium, so the one with equilibrium vacancies counts from the pair, and equals the migration barrier. Clusters aren't allowed for. A guest that prefers another sort of site has to pay that difference too. A removed host atom goes to a reservoir at either of two limits. Each is where the host meets that pure element (hexagonal close-packed Os; face-centred cubic Al) or, if that comes first, where the other element's vacancies cost nothing. Each method has its own limits, which are named as in r²SCAN. These are outer bounds, which ignore antisites, the host's other compounds and any that the guest would form. A relaxation volume is by how much the defect would swell a free crystal, and directions are on the conventional cell's three axes.", "known_errors": "Against measurements, the main method's activation energies with equilibrium vacancies, taken at a pure element's chemical potential or midway between the two and not at these records' narrower limits, were 51% off on average (2.25 eV, and at worst 101% too high, for Mo in MoSi₂) for 10 cases in TiC, ZrC, NbC, NiAl, MoSi₂, TiSi₂, CoSi₂ and TiN, and 9 were too high. That misses our mark for the values. The other functionals erred alike. The cell's size and the search's limits explain a part. The rest, which wasn't tested, is probably that real samples are off stoichiometry, and diffuse by clusters of defects or along boundaries. So diffusion in a real film may be many decades faster. The barrier wasn't checked apart from the other terms. In tests, a final mesh 1.6 times as dense moved 9 barriers by 0.01 eV on average (0.4% of their size, and 0.03 eV at most), and 21 vacancies' formation energies by 0.03 eV on average (1.4% of their size, and 0.13 eV at most). Cells of twice the size moved 14 barriers by 0.09 eV on average (3.0% of their size, and 0.39 eV at most), and 12 vacancies' formation energies by 0.07 eV on average (2.3% of their size, and 0.29 eV at most). VASP in our DFT code's place moved 7 barriers by 0.01 eV on average (0.3% of their size, and 0.02 eV at most), and 4 vacancies' formation energies by 0.01 eV on average (0.3% of their size, and 0.02 eV at most). The search can miss a lower path or form. Of 53 routes that a test searched again, twice as hard and with other potentials, 4 ended with a saddle or a resting form over 0.1 eV lower, and 2 with one that much higher, by up to 23% of the barrier. Binding energies are less sure in proportion. The denser mesh moved 7 of them by 0.03 eV on average (9% of their size, and 0.06 eV at most), and the larger cells moved 10 by 0.04 eV (10%, and 0.14 eV at most).", "host": {"name": "OsAl", "structure": "CsCl type", "space_group": "Pm-3m (221)", "r²SCAN lattice constants, Å": [2.998, 2.998, 2.998], "r²SCAN bulk modulus, GPa": 253, "supercell": "108 sites, at least 12.72 Å from their images", "formation energy, eV per atom": {"r²SCAN": -0.44, "PBEsol": -0.35, "RPBE": -0.36, "optB86b-vdW": -0.37}, "r²SCAN mean Bader charges, e": {"Os": -2.29, "Al": 2.29}, "r²SCAN chemical potentials, in eV from the pure elements'": {"Os-rich": {"Os": 0.0, "Al": -0.89}, "Al-rich": {"Os": -0.89, "Al": 0.0}}}, "values": {"migration barrier, eV": {"r²SCAN": 4.47, "PBEsol": 4.27, "RPBE": 3.99, "optB86b-vdW": 4.09}, "vacancy's formation energy, eV": {"against pure Al": {"r²SCAN": 3.09, "PBEsol": 3.01, "RPBE": 2.78, "optB86b-vdW": 2.98}, "Os-rich": {"r²SCAN": 2.2, "PBEsol": 2.31, "RPBE": 2.06, "optB86b-vdW": 2.25}, "Al-rich": {"r²SCAN": 3.09, "PBEsol": 3.01, "RPBE": 2.78, "optB86b-vdW": 2.98}}, "activation energy with equilibrium vacancies, eV": {"Os-rich": {"r²SCAN": 6.53, "PBEsol": 6.4, "RPBE": 5.87, "optB86b-vdW": 6.18}, "Al-rich": {"r²SCAN": 7.41, "PBEsol": 7.11, "RPBE": 6.59, "optB86b-vdW": 6.91}}, "the lone vacancy": "It rebuilds itself, which gains 1.41 eV in r²SCAN with the quicker settings. Empty or shared site: Os. An atom of Os stands on a site of Al.", "binding energy of the lowest pair, eV": {"r²SCAN": 0.15, "PBEsol": 0.17, "RPBE": 0.17, "optB86b-vdW": 0.16}, "activation energy at a fixed concentration of vacancies, eV": {"r²SCAN": 4.32, "PBEsol": 4.1, "RPBE": 3.81, "optB86b-vdW": 3.93}, "the path's highest hop that moves the guest": {"in which": "the guest moves 2.85 Å", "its top over the lowest pair, eV": {"r²SCAN": 4.47, "PBEsol": 4.27, "RPBE": 3.99, "optB86b-vdW": 4.09}}, "directions": "That barrier is for travel in all three dimensions.", "agreement": "r²SCAN, PBEsol, RPBE and optB86b-vdW put the migration barrier from 3.99 to 4.47 eV, a spread of 11% of r²SCAN's value."}, "rates": {"about": "Each is log₁₀ of a rate in s⁻¹, as ν exp(−E/kT) with that functional's energy. ν is 3.1 THz, the frequency in a sine-shaped well of the limiting hop's r²SCAN height, length and mass. That leaves out the entropy and the number of equivalent hops, which can add two or more decades, and an error of 0.1 eV is 0.75 decades at 400 °C.", "one pair's passages over the highest saddle": {"100 °C": {"r²SCAN": -47.9, "PBEsol": -45.2, "RPBE": -41.4, "optB86b-vdW": -42.7}, "400 °C": {"r²SCAN": -21.0, "PBEsol": -19.5, "RPBE": -17.4, "optB86b-vdW": -18.1}, "800 °C": {"r²SCAN": -8.5, "PBEsol": -7.6, "RPBE": -6.2, "optB86b-vdW": -6.7}}}, "the lowest form, in r²SCAN": {"form": "The guest is on a site of Al, 0.12 Å from its centre. Empty or shared site: Os (2.5 Å from the guest). An atom of Os (4.8 Å from the guest) stands on a site of Al.", "guest's nearest atoms' distances, Å": {"Os": [2.67, 2.67, 2.67, 2.7, 2.7, 2.7, 2.74], "Al": [2.94, 2.94, 2.95, 3.05, 3.05, 3.05]}, "guest's Bader charge, e": 1.67, "guest's Bader volume, Å³": 11.9, "guest's moment, μB": 0.0, "relaxation volume, Å³": 6.2, "atoms around the guest (x y z from it, Å)": "Os 1.49 1.64 1.49; Os -1.64 -1.49 1.49; Os 1.49 -1.49 -1.64; Os -1.60 1.60 1.48; Os -1.60 -1.48 -1.60; Os 1.48 1.60 -1.60; Os -1.58 1.58 -1.58; Al -0.08 0.08 2.94; Al -0.08 -2.94 -0.08; Al 2.94 0.08 -0.08; Al -0.07 0.07 -3.05; Al -0.07 3.05 -0.07; Al -3.05 0.07 -0.07"}, "the highest saddle, in r²SCAN": {"on a hop in which": "the guest moves 2.85 Å", "guest's nearest atoms' distances, Å": {"Os": [2.52, 2.52, 2.52, 2.52]}, "guest's Bader charge, e": 1.67, "guest's Bader volume, Å³": 12.9, "guest's moment, μB": 0.0, "relaxation volume, Å³": 8.1, "atoms around the guest (x y z from it, Å)": "Os -1.78 0.00 -1.79; Os -1.77 0.00 1.79; Os 1.79 0.00 -1.77; Os 1.79 0.00 1.78; Al -3.05 1.49 0.00; Al -3.05 -1.49 0.00; Al 0.01 1.49 -3.06; Al 0.01 -1.49 -3.06; Al 3.06 -1.50 0.00; Al 3.06 1.50 0.00; Al 0.01 1.49 3.07; Al 0.01 -1.49 3.07; Os -1.43 -2.84 -1.44; Os -1.43 2.84 -1.44; Os -1.42 -2.84 1.44; Os -1.42 2.84 1.44; Os 1.44 2.84 -1.43; Os 1.44 -2.84 -1.43; Os 1.44 2.84 1.44; Os 1.44 -2.84 1.44"}, "path": {"about": "Energies here are r²SCAN's with the quicker settings, over form A, which is the lowest with the final ones. These hops can be repeated without end, and each round advances the guest by 1.73 Å along [1 1 -1] on average.", "forms": {"A": {"energy, eV": 0.0, "form": "The guest is on a site of Al, 0.12 Å from its centre. Empty or shared site: Os (2.5 Å from the guest). An atom of Os (4.8 Å from the guest) stands on a site of Al."}, "B": {"energy, eV": 1.39, "form": "The guest is on a site of Al, 0.06 Å from its centre. Empty site: Al (5.1 Å from the guest)."}, "C": {"energy, eV": 1.43, "form": "The guest is on a site of Al, 0.05 Å from its centre. Empty site: Al (4.2 Å from the guest)."}, "D": {"energy, eV": 1.66, "form": "The guest is on a site of Al, 0.07 Å from its centre. Empty site: Al (2.9 Å from the guest)."}}, "hops": [{"from": "A", "to": "B", "in which": "an atom of Os moves 2.0 Å", "top, eV": 1.99}, {"from": "B", "to": "C", "in which": "an atom of Al moves 3.13 Å", "top, eV": 4.33}, {"from": "C", "to": "D", "in which": "an atom of Al moves 3.12 Å", "top, eV": 4.16}, {"from": "D", "to": "D", "in which": "the guest moves 2.85 Å", "top, eV": 4.6}, {"from": "D", "to": "C", "in which": "an atom of Al moves 3.12 Å", "top, eV": 4.16}, {"from": "C", "to": "B", "in which": "an atom of Al moves 3.13 Å", "top, eV": 4.33}, {"from": "B", "to": "A", "in which": "an atom of Os moves 2.0 Å", "top, eV": 1.99}]}, "run_times": ["r²SCAN relaxation of the perfect supercell, in our DFT code (108 atoms): 31 s on 16 vCPUs (AMD EPYC).", "r²SCAN single points at the full cutoff, on the fine mesh with a search for lower electronic states, and on the coarse mesh, in our DFT code, 7 runs (107 to 108 atoms): 37 to 50 s each on one H100.", "single points in PBEsol, RPBE, optB86b-vdW, in our DFT code, 4 runs (107 to 108 atoms): 12 to 23 s each on one H100.", "relaxations of a reference crystal or molecule in each functional, in our DFT code, 8 runs (1 to 2 atoms): 6 to 38 s each on 8 vCPUs (AMD EPYC).", "a search for forms and paths with the learned potential PET-MAD-S 1.6, which only proposes structures (107 atoms): 936 s on 8 vCPUs (AMD EPYC).", "a stretch of the search for the lowest path, which is many r²SCAN relaxations and elastic bands, in our DFT code, 2 runs (107 atoms): 103 to 210 s each on one H100.", "a search for forms and paths with the learned potential PET-OMat-S 1.0, which only proposes structures (107 atoms): 819 s on 8 vCPUs (AMD EPYC).", "a search for single sites' forms with the learned potential PET-MAD-S 1.6, which only proposes structures, 2 runs (107 to 108 atoms): 63 to 162 s each on 4 vCPUs (AMD EPYC, Intel Xeon).", "r²SCAN relaxations of one site, in our DFT code, 2 runs (107 to 108 atoms): 48 to 82 s each on 8 vCPUs (AMD EPYC, AMD EPYC 9755)."]}